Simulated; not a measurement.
{"defect": "a vacancy of Ge", "place": "4.7 Å into the Ge from interface 1, the upper (001) face of Ge under HfO₂", "stack": "HfO₂ on Ge(001)", "series": ["the Ge vacancy in a stack of HfO₂ on Ge(001), by its depth at interface 1, the upper (001) face of Ge under HfO₂"], "model": "The clean cell has 215 atoms and is 11.4 × 11.4 Å in the plane. It repeats 15 Å of Ge and 13 Å of amorphous HfO₂, with no vacuum. The cell is a periodic stack of 15 Å of Ge(001), at its own r²SCAN lattice in the plane, and 13 Å of amorphous HfO₂, of about 10.0 g/cm³. The channel's two faces have 24 Ge–O and 4 Ge–H bonds, and 2 Ge–Ge between their own atoms. The film has just enough oxygen to close every shell. The learned potentials NEP89 and PET-MAD melted the film and cooled it over about 160 ps, with restraints that kept the faces' chosen bonds, the layers and a small dipole, and kept it from crystallising. It was chosen from several such quenches for a clean gap and a weak field in the channel, in r²SCAN. r²SCAN made and undid 12 defects in it, to let it settle, and relaxed its atoms and its period. A real interface has many local structures, and this is only one model.", "method": "Plane-wave PAW DFT in our DFT code, with waves that fade out about a cutoff of 510 eV and end at 561, the one k-point (¼, ¼, ¼) and 0.01 eV of Gaussian smearing. The meta-GGA r²SCAN and the screened hybrid HSE06 each relaxed all the atoms, at a fixed lattice. The learned potential PET-MAD, which knows no charge, relaxed 62 starts near this site and proposed 18 forms. Rough neutral single points, and then the relaxed states' orbitals, suggested which charges could be stable with the Fermi level between about -0.2 and 1.1 eV on HSE06's scale below. No charge past ±4 was tried, nor past ±2 in a cell that differs from the clean one only by an O atom or an added H. r²SCAN relaxed the likeliest forms, and some that were built by rule, with the charge +4, +3, +2, +1, 0, −1, −2, −3 or −4. In each charge that it held, it also relaxed any new form among the lowest two that another learned potential found from those forms and 32 or more distortions. That search had two rounds, whose starts and forms are counted together, repeats included. The second had more and other distortions, and handed up to twice as many forms to r²SCAN. HSE06 relaxed the lowest of them and further starts, with the charge +2, +1, 0, −1, −2, −3 or −4. Each charge's lowest state was then solved again, in every functional, with a free spin and a search for lower electronic states. A charge counts only if it stays at the defect. Its periodic images are removed by this study's own solution of Komsa and Pasquarello's model, with a Gaussian charge and a fitted dipole between layers of calculated permittivity, lined up at the far atoms. As a check, HSE06 relaxed each state again in a cell of twice the area, without that search. A layer's band edges are calculated apart, in the same functional on a k-mesh, and lined up by the potential at its inner atoms. They are the bulk material's, and lack a thin layer's confinement, though a monolayer's are those of the lone sheet. A crystal's have r²SCAN's shift from spin–orbit coupling, which nothing else has, and a glass's lie in the tails of its bands. No energy has vibrations or temperature.", "known_errors": "Against 10 measured levels of dangling bonds at Si and SiC under SiO₂, HSE06 was 0.58 eV off on average (28% of the gap). That failed our check, as it did no better between like cases than predicting no change. On Si its +1/0 levels were on average 0.31 eV too low (28%), and its 0/−1 levels 0.13 eV too high (12%). On SiC those of a C adatom over a second-layer C, which may not be the measured centre, were 2.01 eV too high (62%). Against 46 measured levels of main-group defects in bulk crystals, placed in the middle of such stacks' channels, HSE06 gave a value for 43, and was 0.13 eV off on average (7% of the gap). That missed our marks, but beat predicting no change between like cases. Against 24 measured levels of transition metals placed likewise, HSE06 was 0.18 eV off on average (13% of the gap). That passed our check. Against 9 measured levels in insulators, which are less surely assigned, HSE06 gave a value for 7, and was 0.54 eV off on average (8% of the insulator's calculated gap), mostly too low. That missed our marks, but beat predicting no change between like cases. Against 36 measured valence offsets at insulators, HSE06 was 0.73 eV off on average (36% of their size), mostly too low. That missed our marks, but beat predicting no change between like cases. HSE06's isotropic hyperfine couplings were a median of 22% from 9 measured ones. That missed our marks, but beat predicting no change between like cases. This stack's HSE06 barrier for holes from Ge into amorphous HfO₂, as a mean over its interfaces, is 0.86 eV (32%) under the median of 6 laboratories' measurements, which span 0.6 eV. This stack's HSE06 barrier for electrons from Ge into amorphous HfO₂, as a mean over its interfaces, is 1.05 eV (53%) over the median of 3 laboratories' measurements. A 4×4 k-mesh moved r²SCAN's formation energies of seven defects by up to 0.03 eV (about 1%) in a stack on Si that is 12 Å wide, and a Si vacancy's by 0.18 eV (about 5%) in one of 11 Å. The search for forms had one round unless the method says two, and it can miss a lower one, above all in a glass. After one round, a harder search put some charge over 0.1 eV lower in r²SCAN in 18 of 70 random defects, by 0.55 eV on average (19% of those formation energies) and up to 1.3. After two, a third round did so in 8 of 50 others, by 0.47 eV on average (23% of those formation energies) and up to 1.0. A state with fewer than two unpaired electrons had our DFT code's light search for lower electronic states, and its standard one lowered none of 180 such states. In 139 defects, VASP's r²SCAN levels on the same structures differed by 0.02 eV on average (0.8% of the first layer's HSE06 gap).", "notes": ["In charge +1 the atoms ended in different forms in HSE06 and r²SCAN, so part of their difference is one of structure.", "A cell of twice the area moves HSE06's energy of charge −1 by +0.33 eV, −2 by +0.28 eV and −4 by -0.23 eV, so the values aren't converged to better than that.", "At a level outside the gap of Ge, one of the two charges would in time give its carrier to those bands. It stays at the defect here, since this thin cell's gap is wider or its own atoms hold it.", "In the cell of twice the area, the stack rearranged far from the defect in charge +2, +1 and 0, so that gives no check."], "conventions": "Edges, levels and orbitals count from each functional's own valence edge of Ge, where that layer comes nearest to the defect. A formation energy has the Fermi level there, and exchanges atoms with Ge. A solid element has its r²SCAN structure, a dense k-mesh, and no spin unless it's Cr, Mn, Fe, Co or Ni. Atoms keep their numbers in the clean stack. The near atoms' places count from the defect's centre, with z across the layers. Each is at its periodic image nearest that, so a bond may cross the cell's edge. An IAO charge is an atom's charge in our DFT code's intrinsic atomic orbitals. A distortion includes any shift of whole layers against each other, which so small a cell can exaggerate.", "the_site_in_the_clean_stack_in_HSE06": {"atoms": [{"atom": "Ge59", "bonds_angstrom": ["Ge 2.447", "Ge 2.453", "Ge 2.469", "Ge 2.477"], "bond_angles_degrees": [106.7, 107.8, 108.3, 110.4, 110.9, 112.7], "iao_charge": 0.0}], "distances_between_its_neighbours_angstrom": [3.95, 3.96, 3.99, 4.04, 4.07, 4.1]}, "band_edges_eV": {"HSE06": {"Ge": {"valence": 0.0, "conduction": 0.67}, "amorphous HfO₂": {"valence": -1.83, "conduction": 3.72}}, "HISS": {"Ge": {"valence": 0.0, "conduction": 0.93}, "amorphous HfO₂": {"valence": -2.14, "conduction": 4.21}}, "TASK": {"Ge": {"valence": 0.0, "conduction": 0.73}, "amorphous HfO₂": {"valence": -1.4, "conduction": 3.91}}, "r²SCAN": {"Ge": {"valence": 0.0, "conduction": 0.26}, "amorphous HfO₂": {"valence": -1.3, "conduction": 3.15}}, "G₀W₀ from HSE06, in the bulk crystal, on HSE06's scale, with no like correction to the defect's levels": {"known_error": "G₀W₀'s edges aren't shown to be better than the hybrids'.", "Ge": {"conduction": 0.27}}}, "lowest held charges as the Fermi level rises through the gap of Ge": {"HSE06": ["0", "−1", "−2"], "HISS": ["+1", "0", "−1", "−2"], "TASK": ["0", "−2"], "r²SCAN": ["−1", "−2"]}, "charge_transition_levels": [{"charges": "+2/+1", "eV": {"HSE06": -0.34, "HISS": -0.19, "TASK": -0.5}, "against Ge": {"under the valence edge": ["HSE06", "HISS", "TASK", "r²SCAN"]}, "in_HSE06": {"both_charges_can_be_the_lowest": true, "from the edges of Ge, eV": {"over_valence": -0.34, "under_conduction": 1.0}, "from the edges of amorphous HfO₂, eV": {"over_valence": 1.49, "under_conduction": 4.06}, "at the fixed atoms of charge +2": {"relaxation_energy_eV": 0.3}, "at the fixed atoms of charge +1": {"relaxation_energy_eV": 0.15}}}, {"charges": "+1/0", "eV": {"HSE06": -0.26, "HISS": 0.02, "TASK": -0.76, "r²SCAN": -0.42}, "against Ge": {"under the valence edge": ["HSE06", "TASK", "r²SCAN"], "in the gap": ["HISS"]}, "in_HSE06": {"both_charges_can_be_the_lowest": true, "note": "The two charges differ in their bonds, so the distortion and any relaxation energy include that rebonding, which may have a barrier.", "from the edges of Ge, eV": {"over_valence": -0.26, "under_conduction": 0.92}, "from the edges of amorphous HfO₂, eV": {"over_valence": 1.57, "under_conduction": 3.98}, "at the fixed atoms of charge +1": {"relaxation_energy_eV": 0.53}, "at the fixed atoms of charge 0": {"vertical_level_eV": -0.42, "relaxation_energy_eV": 0.16}}}, {"charges": "0/−1", "eV": {"HSE06": 0.1, "HISS": 0.29, "TASK": 0.38}, "against Ge": {"in the gap": ["HSE06", "HISS", "TASK"], "under the valence edge": ["r²SCAN"]}, "in_HSE06": {"both_charges_can_be_the_lowest": true, "note": "The two charges differ in their bonds, so the distortion and any relaxation energy include that rebonding, which may have a barrier.", "from the edges of Ge, eV": {"over_valence": 0.1, "under_conduction": 0.57}, "from the edges of amorphous HfO₂, eV": {"over_valence": 1.93, "under_conduction": 3.63}, "at the fixed atoms of charge 0": {"vertical_level_eV": 0.13, "relaxation_energy_eV": 0.03}, "at the fixed atoms of charge −1": {"vertical_level_eV": -0.15, "relaxation_energy_eV": 0.25}}}, {"charges": "−1/−2", "eV": {"HSE06": 0.17, "HISS": 0.4, "TASK": 0.19, "r²SCAN": 0.02}, "against Ge": {"in the gap": ["HSE06", "HISS", "TASK", "r²SCAN"]}, "in_HSE06": {"both_charges_can_be_the_lowest": true, "from the edges of Ge, eV": {"over_valence": 0.17, "under_conduction": 0.5}, "from the edges of amorphous HfO₂, eV": {"over_valence": 2.0, "under_conduction": 3.56}, "at the fixed atoms of charge −1": {"vertical_level_eV": 0.3, "relaxation_energy_eV": 0.13}, "at the fixed atoms of charge −2": {"vertical_level_eV": 0.07, "relaxation_energy_eV": 0.1}, "eV in a cell of twice the area": 0.12}}, {"charges": "−2/−3", "eV": {"HSE06": 0.74, "HISS": 0.93, "TASK": 0.75, "r²SCAN": 0.57}, "against Ge": {"over the conduction edge": ["HSE06", "HISS", "TASK", "r²SCAN"]}, "in_HSE06": {"both_charges_can_be_the_lowest": true, "from the edges of Ge, eV": {"over_valence": 0.74, "under_conduction": -0.07}, "from the edges of amorphous HfO₂, eV": {"over_valence": 2.57, "under_conduction": 2.98}, "at the fixed atoms of charge −2": {"vertical_level_eV": 0.87, "relaxation_energy_eV": 0.13}, "at the fixed atoms of charge −3": {"vertical_level_eV": 0.62, "relaxation_energy_eV": 0.12}, "eV in a cell of twice the area": 0.55}}, {"charges": "−3/−4", "eV": {"HSE06": 1.02, "HISS": 1.3, "TASK": 1.07, "r²SCAN": 0.85}, "against Ge": {"over the conduction edge": ["HSE06", "HISS", "TASK", "r²SCAN"]}, "in_HSE06": {"both_charges_can_be_the_lowest": true, "from the edges of Ge, eV": {"over_valence": 1.02, "under_conduction": -0.36}, "from the edges of amorphous HfO₂, eV": {"over_valence": 2.85}, "at the fixed atoms of charge −3": {"vertical_level_eV": 1.19, "relaxation_energy_eV": 0.16}, "at the fixed atoms of charge −4": {"vertical_level_eV": 0.89, "relaxation_energy_eV": 0.14}, "eV in a cell of twice the area": 0.71}}], "U = E(q+1) + E(q−1) − 2E(q), in eV, by q": {"+1": {"HSE06": 0.08, "HISS": 0.21, "TASK": -0.26, "r²SCAN": 0.09}, "0": {"HSE06": 0.35, "HISS": 0.27, "TASK": 1.14, "r²SCAN": 0.34}, "−1": {"HSE06": 0.07, "HISS": 0.11, "TASK": -0.19, "r²SCAN": 0.1}, "−2": {"HSE06": 0.57, "HISS": 0.53, "TASK": 0.56, "r²SCAN": 0.55}, "−3": {"HSE06": 0.28, "HISS": 0.37, "TASK": 0.32, "r²SCAN": 0.28}}, "charge_states": [{"charge": "+2", "formation_energy_eV": {"HSE06": 3.56, "HISS": 3.84, "r²SCAN": 3.66}, "in_HSE06": {"net_spin_moment_mu_B": 0, "atoms": [{"atom": "Ge68", "bonds_angstrom": {"Ge73": 2.452, "Ge76": 2.551, "Ge58": 2.623}, "bond_angles_degrees": [88.2, 101.1, 114.8], "iao_charge": -0.08, "iao_charge_in_the_clean_stack": 0.0}, {"atom": "Ge51", "bonds_angstrom": {"Ge62": 2.41, "Ge41": 2.415, "Ge48": 2.431}, "bond_angles_degrees": [114.9, 116.3, 116.8], "iao_charge": 0.18, "iao_charge_in_the_clean_stack": 0.0}, {"atom": "Ge52", "bonds_angstrom": {"Ge43": 2.416, "Ge60": 2.421, "Ge44": 2.428}, "bond_angles_degrees": [114.2, 114.5, 120.4], "iao_charge": 0.17, "iao_charge_in_the_clean_stack": 0.0}, {"atom": "Ge67", "bonds_angstrom": {"Ge80": 2.491, "Ge75": 2.495, "Ge64": 2.555}, "bond_angles_degrees": [103.5, 104.6, 114.2], "iao_charge": -0.03, "iao_charge_in_the_clean_stack": 0.01}, {"atom": "Ge71", "bonds_angstrom": {"Ge60": 2.469, "Ge63": 2.494, "Ge79": 2.509}, "bond_angles_degrees": [94.0, 97.6, 100.3], "iao_charge": -0.14, "iao_charge_in_the_clean_stack": 0.0}, {"atom": "Ge76", "bonds_angstrom": {"O181": 1.83, "Ge87": 2.427, "Ge84": 2.45, "Ge68": 2.551}, "bond_angles_degrees": [95.9, 101.7, 106.6, 107.7, 116.8, 128.7], "iao_charge": 0.41, "iao_charge_in_the_clean_stack": -0.05}, {"atom": "O93", "bonds_angstrom": {"Ge82": 1.72, "Hf214": 2.069}, "bond_angles_degrees": [145.9], "iao_charge": -0.8, "iao_charge_in_the_clean_stack": -0.8}, {"atom": "Hf137", "bonds_angstrom": {"O172": 1.987, "O167": 2.002, "O115": 2.038, "O211": 2.068, "O186": 2.088, "O89": 2.55}, "iao_charge": 1.52, "iao_charge_in_the_clean_stack": 1.56}], "distances_across_the_defect_angstrom": {"Ge68–Ge67": 3.47, "Ge52–Ge67": 4.25, "Ge68–Ge51": 4.28, "Ge51–Ge67": 4.31, "Ge68–Ge52": 4.33, "Ge51–Ge52": 4.54}, "new_bonds_angstrom": {"Ge76–O181": 1.83, "O103–Hf199": 2.57, "Hf119–O148": 2.15, "Hf131–O198": 2.25, "Hf162–O178": 2.75, "Hf166–O173": 2.43}, "broken_bonds_angstrom": {"Ge71–Ge76": 3.45, "O93–Hf137": 3.49, "O102–Hf162": 2.91, "Hf119–O125": 2.88, "Hf119–O192": 3.09, "Hf153–O198": 3.06, "O176–Hf199": 3.0}, "largest_move_of_a_host_atom_angstrom": {"within 5 Å": 1.37, "beyond": 0.83}, "localised_orbitals": [{"eV": 0.05, "spin": "both", "filling": 0.0, "share_on_the_near_atoms": 0.6, "largest_shares": {"Ge51": 0.38}}, {"eV": 0.15, "spin": "both", "filling": 0.0, "share_on_the_near_atoms": 0.6, "largest_shares": {"Ge52": 0.37}}, {"eV": 0.34, "spin": "both", "filling": 0.0, "share_on_the_near_atoms": 0.58, "largest_shares": {"Ge67": 0.19, "Ge68": 0.12, "Ge58": 0.07, "Ge61": 0.05}}], "included_correction_for_periodic_images_eV": 0.03, "near_atoms_angstrom": {"Ge67": [-1.16, 1.28, 1.5], "Ge68": [1.23, -1.22, 1.59], "Ge51": [-1.55, -1.65, -1.63], "Ge52": [1.63, 1.58, -1.69], "Ge64": [-2.67, 2.74, 0.03], "Ge58": [2.79, -2.7, 0.08], "Ge80": [-2.78, -0.03, 2.87], "Ge73": [-0.11, -2.94, 2.7], "Ge48": [-2.83, 0.01, -2.86], "Ge60": [2.94, 2.75, -0.02], "Ge62": [-2.81, -2.9, 0.0], "Ge43": [-0.05, 2.76, -2.96], "Ge75": [0.2, 2.91, 2.81], "Ge41": [0.1, -2.88, -2.9], "Ge44": [2.87, -0.08, -2.95], "Ge71": [4.01, 1.13, 1.5], "Ge76": [2.21, -0.62, 3.87], "Ge72": [-4.2, -1.32, 1.27], "Ge84": [1.86, 1.78, 4.22], "Ge63": [5.62, 0.03, -0.06], "O181": [1.65, -1.14, 5.53], "Ge87": [4.51, -1.39, 3.86], "Ge82": [1.34, -4.43, 4.11], "Ge79": [5.59, 2.81, 2.48], "O93": [2.48, -3.66, 5.13], "O89": [0.3, -5.61, 5.07], "Hf214": [2.77, -2.61, 6.89], "O172": [0.77, 3.64, 7.19], "O211": [1.02, -3.71, 7.33], "O186": [2.95, 5.0, 6.94], "Hf137": [1.03, -5.77, 7.51], "O115": [-0.9, -5.64, 8.15], "O167": [1.46, 5.42, 9.46]}}, "higher_forms_without_the_electronic_search": {"HSE06": [{"eV_higher": 0.19, "net_spin_moment_mu_B": 0, "new_bonds_angstrom": {"O103–Hf199": 2.57, "Hf119–O148": 2.12, "Hf131–O198": 2.27, "Hf162–O178": 2.74, "Hf166–O173": 2.44}, "broken_bonds_angstrom": {"O93–Hf137": 3.41, "O102–Hf162": 2.88, "O111–Hf160": 3.11, "Hf119–O125": 2.89, "Hf119–O192": 3.17, "Hf153–O198": 3.0, "O176–Hf199": 3.03}}], "r²SCAN": [{"eV_higher": 0.13, "net_spin_moment_mu_B": 0, "new_bonds_angstrom": {"O103–Hf199": 2.55, "Hf131–O198": 2.28, "Hf162–O178": 2.71, "Hf166–O173": 2.43}, "broken_bonds_angstrom": {"O93–Hf137": 3.4, "O102–Hf162": 2.86, "O111–Hf160": 3.1, "Hf119–O125": 2.85, "Hf119–O192": 3.09, "Hf153–O198": 3.0, "O176–Hf199": 2.99}}]}}, {"charge": "+1", "formation_energy_eV": {"HSE06": 3.22, "HISS": 3.66, "r²SCAN": 3.15}, "in_HSE06": {"net_spin_moment_mu_B": 1, "atoms": [{"atom": "Ge68", "bonds_angstrom": {"Ge73": 2.459, "Ge76": 2.551, "Ge58": 2.639}, "bond_angles_degrees": [88.3, 100.2, 114.3], "iao_charge": -0.06, "iao_charge_in_the_clean_stack": 0.0}, {"atom": "Ge51", "bonds_angstrom": {"Ge62": 2.445, "Ge41": 2.449, "Ge48": 2.463}, "bond_angles_degrees": [105.4, 106.7, 107.4], "iao_charge": -0.04, "iao_charge_in_the_clean_stack": 0.0}, {"atom": "Ge52", "bonds_angstrom": {"Ge43": 2.42, "Ge60": 2.426, "Ge44": 2.432}, "bond_angles_degrees": [114.1, 114.4, 120.1], "iao_charge": 0.18, "iao_charge_in_the_clean_stack": 0.0}, {"atom": "Ge67", "bonds_angstrom": {"Ge80": 2.495, "Ge75": 2.501, "Ge64": 2.565}, "bond_angles_degrees": [102.8, 104.8, 114.3], "iao_charge": -0.01, "iao_charge_in_the_clean_stack": 0.01}, {"atom": "Ge71", "bonds_angstrom": {"Ge60": 2.472, "Ge63": 2.495, "Ge79": 2.513}, "bond_angles_degrees": [94.1, 97.5, 100.3], "iao_charge": -0.15, "iao_charge_in_the_clean_stack": 0.0}, {"atom": "Ge76", "bonds_angstrom": {"O181": 1.845, "Ge87": 2.425, "Ge84": 2.449, "Ge68": 2.551}, "bond_angles_degrees": [95.5, 101.3, 107.2, 107.5, 116.6, 129.3], "iao_charge": 0.38, "iao_charge_in_the_clean_stack": -0.05}, {"atom": "O93", "bonds_angstrom": {"Ge82": 1.724, "Hf214": 2.058}, "bond_angles_degrees": [146.4], "iao_charge": -0.8, "iao_charge_in_the_clean_stack": -0.8}, {"atom": "Hf137", "bonds_angstrom": {"O172": 1.988, "O167": 2.01, "O115": 2.041, "O211": 2.067, "O186": 2.085, "O89": 2.522}, "iao_charge": 1.52, "iao_charge_in_the_clean_stack": 1.56}], "distances_across_the_defect_angstrom": {"Ge68–Ge67": 3.44, "Ge68–Ge51": 3.89, "Ge51–Ge67": 3.92, "Ge51–Ge52": 4.15, "Ge52–Ge67": 4.22, "Ge68–Ge52": 4.29}, "new_bonds_angstrom": {"Ge76–O181": 1.85, "O103–Hf199": 2.56, "Hf119–O148": 2.14, "Hf131–O198": 2.25, "Hf162–O178": 2.75, "Hf166–O173": 2.45}, "broken_bonds_angstrom": {"Ge71–Ge76": 3.44, "O93–Hf137": 3.47, "O102–Hf162": 2.89, "Hf119–O125": 2.89, "Hf119–O192": 3.1, "Hf153–O198": 3.05, "O176–Hf199": 3.01}, "largest_move_of_a_host_atom_angstrom": {"within 5 Å": 1.35, "beyond": 0.82}, "hirshfeld_spins": {"Ge51": 0.42}, "hyperfine_couplings_MHz": [{"atom": "Ge51", "isotope": "Ge-73", "isotropic": -155.7, "principal_values": [-197.5, -135.0, -134.5]}, {"atom": "Ge68", "isotope": "Ge-73", "isotropic": -30.2, "principal_values": [-32.1, -29.6, -28.8]}, {"atom": "Ge67", "isotope": "Ge-73", "isotropic": -18.6, "principal_values": [-19.2, -18.6, -18.0]}, {"atom": "Ge54", "isotope": "Ge-73", "isotropic": -13.7, "principal_values": [-18.5, -11.5, -11.2]}], "localised_orbitals": [{"eV": -0.47, "spin": "up", "filling": 1.0, "share_on_the_near_atoms": 0.5, "largest_shares": {"Ge51": 0.17, "Ge68": 0.04, "Ge48": 0.04, "Ge71": 0.04}}, {"eV": 0.3, "spin": "down", "filling": 0.0, "share_on_the_near_atoms": 0.62, "largest_shares": {"Ge52": 0.23, "Ge51": 0.15, "Ge68": 0.03}}, {"eV": 0.31, "spin": "up", "filling": 0.0, "share_on_the_near_atoms": 0.59, "largest_shares": {"Ge52": 0.38}}, {"eV": 0.36, "spin": "down", "filling": 0.0, "share_on_the_near_atoms": 0.59, "largest_shares": {"Ge51": 0.18, "Ge52": 0.17, "Ge62": 0.03, "Ge48": 0.03}}], "included_correction_for_periodic_images_eV": -0.07, "near_atoms_angstrom": {"Ge67": [-1.16, 1.28, 1.49], "Ge68": [1.22, -1.2, 1.58], "Ge51": [-1.29, -1.39, -1.38], "Ge52": [1.61, 1.57, -1.69], "Ge64": [-2.67, 2.73, 0.02], "Ge58": [2.78, -2.7, 0.06], "Ge48": [-2.79, -0.06, -2.81], "Ge62": [-2.76, -2.85, -0.08], "Ge80": [-2.79, -0.04, 2.84], "Ge73": [-0.12, -2.94, 2.69], "Ge60": [2.94, 2.75, -0.03], "Ge41": [0.02, -2.84, -2.85], "Ge43": [-0.07, 2.75, -2.97], "Ge75": [0.2, 2.91, 2.82], "Ge44": [2.85, -0.1, -2.95], "Ge71": [4.01, 1.13, 1.5], "Ge76": [2.22, -0.62, 3.85], "Ge72": [-4.19, -1.34, 1.23], "Ge84": [1.86, 1.78, 4.22], "Ge63": [5.62, 0.04, -0.07], "O181": [1.67, -1.14, 5.54], "Ge87": [4.52, -1.39, 3.85], "Ge82": [1.33, -4.42, 4.1], "Ge79": [5.59, 2.82, 2.47], "O93": [2.48, -3.66, 5.14], "O89": [0.3, -5.6, 5.08], "Hf214": [2.77, -2.6, 6.88], "O172": [0.77, 3.64, 7.19], "O211": [1.02, -3.7, 7.34], "O186": [2.96, 5.0, 6.94], "Hf137": [1.03, -5.76, 7.49], "O115": [-0.89, -5.64, 8.16], "O167": [1.46, 5.42, 9.45]}}}, {"charge": "0", "formation_energy_eV": {"HSE06": 2.96, "HISS": 3.68, "r²SCAN": 2.73}, "in_HSE06": {"net_spin_moment_mu_B": 0, "atoms": [{"atom": "Ge68", "bonds_angstrom": {"Ge73": 2.504, "Ge76": 2.529, "Ge58": 2.548}, "bond_angles_degrees": [101.7, 104.1, 104.8], "iao_charge": 0.04, "iao_charge_in_the_clean_stack": 0.0}, {"atom": "Ge51", "bonds_angstrom": {"Ge62": 2.461, "Ge41": 2.505, "Ge48": 2.562}, "bond_angles_degrees": [97.7, 97.9, 100.8], "iao_charge": -0.1, "iao_charge_in_the_clean_stack": 0.0}, {"atom": "Ge52", "bonds_angstrom": {"Ge60": 2.463, "Ge43": 2.524, "Ge44": 2.526}, "bond_angles_degrees": [97.1, 99.2, 100.0], "iao_charge": -0.12, "iao_charge_in_the_clean_stack": 0.0}, {"atom": "Ge67", "bonds_angstrom": {"Ge75": 2.462, "Ge80": 2.478, "Ge64": 2.488}, "bond_angles_degrees": [108.8, 110.2, 116.7], "iao_charge": 0.07, "iao_charge_in_the_clean_stack": 0.01}, {"atom": "O93", "bonds_angstrom": {"Ge82": 1.707, "Hf214": 2.064}, "bond_angles_degrees": [144.6], "iao_charge": -0.79, "iao_charge_in_the_clean_stack": -0.8}, {"atom": "Hf137", "bonds_angstrom": {"O167": 2.001, "O172": 2.013, "O211": 2.046, "O115": 2.048, "O186": 2.081, "O89": 2.64}, "iao_charge": 1.53, "iao_charge_in_the_clean_stack": 1.56}, {"atom": "O111", "bonds_angstrom": {"Hf129": 1.991, "Hf142": 2.052}, "bond_angles_degrees": [160.0], "iao_charge": -0.78, "iao_charge_in_the_clean_stack": -0.79}, {"atom": "Hf160", "bonds_angstrom": {"O176": 1.992, "O183": 2.016, "O208": 2.035, "O156": 2.067, "O207": 2.262, "O184": 2.293}, "iao_charge": 1.56, "iao_charge_in_the_clean_stack": 1.55}], "distances_across_the_defect_angstrom": {"Ge68–Ge51": 3.19, "Ge68–Ge52": 3.34, "Ge51–Ge52": 3.38, "Ge52–Ge67": 3.76, "Ge68–Ge67": 3.79, "Ge51–Ge67": 3.85}, "new_bonds_angstrom": {"O103–Hf199": 2.54, "Hf119–O148": 2.12, "Hf131–O198": 2.27, "Hf162–O178": 2.74, "Hf166–O173": 2.47}, "broken_bonds_angstrom": {"O93–Hf137": 3.36, "O111–Hf160": 3.08, "Hf119–O125": 2.91, "Hf119–O192": 3.15, "Hf153–O198": 2.99, "O176–Hf199": 3.05}, "largest_move_of_a_host_atom_angstrom": {"within 5 Å": 0.46, "beyond": 0.68}, "localised_orbitals": [{"eV": -0.37, "spin": "both", "filling": 1.0, "share_on_the_near_atoms": 0.5, "largest_shares": {"Ge52": 0.13, "Ge51": 0.11, "Ge53": 0.04, "Ge60": 0.04}}, {"eV": 0.15, "spin": "both", "filling": 0.0, "share_on_the_near_atoms": 0.58, "largest_shares": {"Ge67": 0.14, "Ge51": 0.07, "Ge52": 0.07, "Ge68": 0.06}}, {"spin": "both", "filling": 0.0, "share_on_the_near_atoms": 0.56, "largest_shares": {"Ge68": 0.15, "Ge67": 0.14, "Ge58": 0.05, "Ge61": 0.05}}], "included_correction_for_periodic_images_eV": -0.04, "near_atoms_angstrom": {"Ge51": [-1.07, -1.3, -1.13], "Ge68": [1.2, -1.28, 1.11], "Ge52": [1.27, 1.14, -1.2], "Ge67": [-1.34, 1.51, 1.49], "Ge76": [2.73, 0.03, 2.64], "Ge48": [-2.65, -0.07, -2.73], "Ge73": [-0.04, -2.82, 2.65], "Ge43": [0.09, 2.66, -2.83], "Ge62": [-2.72, -2.83, -0.14], "Ge80": [-2.81, -0.01, 2.78], "Ge64": [-2.74, 2.86, -0.06], "Ge41": [0.02, -2.8, -2.81], "Ge60": [2.85, 2.76, -0.22], "Ge58": [2.85, -2.79, -0.11], "Ge44": [2.79, 0.0, -2.87], "Ge75": [0.15, 2.98, 2.79], "Ge72": [-4.17, -1.36, 1.2], "Ge82": [1.32, -4.39, 4.07], "O93": [2.44, -3.76, 5.2], "O89": [0.24, -5.55, 5.01], "Hf214": [2.67, -2.52, 6.83], "O172": [0.77, 3.65, 7.1], "O211": [0.97, -3.71, 7.42], "O186": [2.96, 5.0, 6.96], "Hf137": [1.04, -5.75, 7.52], "O115": [-0.89, -5.73, 8.19], "O167": [1.47, 5.41, 9.46], "O207": [4.01, -1.22, 10.94], "O208": [-4.85, -1.47, 10.82], "O156": [-4.61, -3.87, 11.5], "O183": [3.95, -3.87, 12.18], "Hf160": [5.4, -2.46, 12.21], "Hf142": [4.73, -0.29, -13.0], "O111": [3.42, -1.84, -13.32], "O184": [5.33, -0.27, 12.86], "Hf129": [2.36, -3.76, 13.55], "O176": [-5.37, -1.92, -13.65]}}, "higher_forms_without_the_electronic_search": {"r²SCAN": [{"eV_higher": 0.07, "net_spin_moment_mu_B": 0, "new_bonds_angstrom": {"O125–Hf202": 2.35, "Hf131–O198": 2.25}, "broken_bonds_angstrom": {"O93–Hf137": 3.26, "Hf119–O125": 2.99, "Hf119–O148": 3.27, "Hf119–O190": 3.34, "Hf128–O196": 2.99, "O150–Hf202": 2.97, "O151–Hf177": 2.92, "Hf153–O198": 3.0}}, {"eV_higher": 0.11, "net_spin_moment_mu_B": 0}]}}, {"charge": "−1", "formation_energy_eV": {"HSE06": 3.06, "HISS": 3.97, "r²SCAN": 2.64}, "in_HSE06": {"net_spin_moment_mu_B": 1, "atoms": [{"atom": "Ge68", "bonds_angstrom": {"Ge76": 2.47, "Ge73": 2.486, "Ge58": 2.602}, "bond_angles_degrees": [98.5, 104.1, 106.5], "iao_charge": -0.01, "iao_charge_in_the_clean_stack": 0.0}, {"atom": "Ge51", "bonds_angstrom": {"Ge41": 2.485, "Ge48": 2.516, "Ge62": 2.554}, "bond_angles_degrees": [98.4, 98.9, 101.8], "iao_charge": -0.06, "iao_charge_in_the_clean_stack": 0.0}, {"atom": "Ge52", "bonds_angstrom": {"Ge43": 2.493, "Ge44": 2.499, "Ge60": 2.553}, "bond_angles_degrees": [97.1, 97.2, 99.9], "iao_charge": -0.1, "iao_charge_in_the_clean_stack": 0.0}, {"atom": "Ge67", "bonds_angstrom": {"Ge80": 2.486, "Ge75": 2.487, "Ge64": 2.586}, "bond_angles_degrees": [102.6, 103.6, 110.5], "iao_charge": -0.02, "iao_charge_in_the_clean_stack": 0.01}], "distances_across_the_defect_angstrom": {"Ge51–Ge52": 3.07, "Ge68–Ge67": 3.38, "Ge68–Ge51": 3.38, "Ge68–Ge52": 3.53, "Ge52–Ge67": 3.65, "Ge51–Ge67": 3.66}, "largest_move_of_a_host_atom_angstrom": {"within 5 Å": 0.47, "beyond": 0.09}, "hirshfeld_spins": {"Ge51": 0.19, "Ge52": 0.12, "Ge60": 0.06, "Ge62": 0.06}, "hyperfine_couplings_MHz": [{"atom": "Ge51", "isotope": "Ge-73", "isotropic": -202.4, "principal_values": [-218.0, -195.1, -194.0]}, {"atom": "Ge52", "isotope": "Ge-73", "isotropic": -141.5, "principal_values": [-150.0, -138.4, -136.2]}, {"atom": "Ge60", "isotope": "Ge-73", "isotropic": -36.9, "principal_values": [-42.9, -34.5, -33.4]}, {"atom": "Ge62", "isotope": "Ge-73", "isotropic": -30.1, "principal_values": [-35.7, -27.8, -26.7]}], "localised_orbitals": [{"eV": -0.42, "spin": "up", "filling": 1.0, "share_on_the_near_atoms": 0.46, "largest_shares": {"Ge67": 0.08, "Ge52": 0.06, "Ge51": 0.06, "Ge41": 0.03}}, {"eV": -0.26, "spin": "down", "filling": 1.0, "share_on_the_near_atoms": 0.55, "largest_shares": {"Ge52": 0.12, "Ge68": 0.07, "Ge51": 0.06, "Ge67": 0.05}}, {"eV": -0.12, "spin": "up", "filling": 1.0, "largest_shares": {"Ge51": 0.11, "Ge52": 0.1, "Ge60": 0.05, "Ge62": 0.05}}, {"eV": 0.3, "spin": "down", "filling": 0.0, "share_on_the_near_atoms": 0.55, "largest_shares": {"Ge51": 0.15, "Ge52": 0.1, "Ge60": 0.06, "Ge62": 0.06}}, {"eV": 0.63, "spin": "up", "filling": 0.0, "share_on_the_near_atoms": 0.56, "largest_shares": {"Ge68": 0.15, "Ge67": 0.14, "Ge58": 0.06, "Ge61": 0.05}}, {"eV": 0.66, "spin": "down", "filling": 0.0, "share_on_the_near_atoms": 0.56, "largest_shares": {"Ge68": 0.15, "Ge67": 0.14, "Ge58": 0.06, "Ge61": 0.05}}], "included_correction_for_periodic_images_eV": 0.06, "near_atoms_angstrom": {"Ge51": [-1.02, -1.15, -1.31], "Ge52": [1.12, 1.05, -1.36], "Ge68": [1.11, -1.25, 1.31], "Ge67": [-1.18, 1.23, 1.46], "Ge62": [-2.61, -2.73, -0.11], "Ge60": [2.72, 2.67, -0.19], "Ge64": [-2.67, 2.75, -0.01], "Ge76": [2.77, -0.05, 2.71], "Ge58": [2.76, -2.72, -0.06], "Ge48": [-2.69, -0.02, -2.82], "Ge43": [0.07, 2.72, -2.89], "Ge41": [0.05, -2.77, -2.86], "Ge73": [-0.04, -2.86, 2.81], "Ge80": [-2.81, -0.02, 2.86], "Ge44": [2.8, 0.04, -2.91], "Ge75": [0.07, 2.88, 2.85], "Ge72": [-4.16, -1.34, 1.23]}}, "change of HSE06's formation energy in a cell of twice the area, eV": 0.33}, {"charge": "−2", "formation_energy_eV": {"HSE06": 3.23, "HISS": 4.37, "r²SCAN": 2.66}, "in_HSE06": {"net_spin_moment_mu_B": 0, "atoms": [{"atom": "Ge68", "bonds_angstrom": {"Ge76": 2.483, "Ge73": 2.498, "Ge58": 2.616}, "bond_angles_degrees": [97.7, 103.0, 106.1], "iao_charge": 0.02, "iao_charge_in_the_clean_stack": 0.0}, {"atom": "Ge51", "bonds_angstrom": {"Ge41": 2.499, "Ge62": 2.525, "Ge48": 2.54}, "bond_angles_degrees": [95.9, 96.5, 97.3], "iao_charge": -0.14, "iao_charge_in_the_clean_stack": 0.0}, {"atom": "Ge52", "bonds_angstrom": {"Ge43": 2.508, "Ge44": 2.514, "Ge60": 2.52}, "bond_angles_degrees": [96.0, 96.4, 96.8], "iao_charge": -0.15, "iao_charge_in_the_clean_stack": 0.0}, {"atom": "Ge67", "bonds_angstrom": {"Ge75": 2.495, "Ge80": 2.502, "Ge64": 2.602}, "bond_angles_degrees": [101.5, 101.7, 110.0], "iao_charge": -0.03, "iao_charge_in_the_clean_stack": 0.01}], "distances_across_the_defect_angstrom": {"Ge51–Ge52": 3.08, "Ge68–Ge51": 3.24, "Ge68–Ge67": 3.28, "Ge68–Ge52": 3.42, "Ge52–Ge67": 3.53, "Ge51–Ge67": 3.55}, "largest_move_of_a_host_atom_angstrom": {"within 5 Å": 0.52, "beyond": 0.08}, "localised_orbitals": [{"eV": -0.12, "spin": "both", "filling": 1.0, "largest_shares": {"Ge52": 0.11, "Ge51": 0.07, "Ge68": 0.06, "Ge43": 0.04}}, {"eV": 0.13, "spin": "both", "filling": 1.0, "share_on_the_near_atoms": 0.53, "largest_shares": {"Ge51": 0.12, "Ge52": 0.09, "Ge62": 0.05, "Ge60": 0.05}}, {"eV": 0.83, "spin": "both", "filling": 0.0, "share_on_the_near_atoms": 0.55, "largest_shares": {"Ge68": 0.14, "Ge67": 0.13, "Ge58": 0.06, "Ge61": 0.05}}], "included_correction_for_periodic_images_eV": 0.19, "near_atoms_angstrom": {"Ge51": [-1.0, -1.16, -1.2], "Ge52": [1.14, 1.06, -1.26], "Ge68": [1.08, -1.22, 1.28], "Ge67": [-1.12, 1.21, 1.45], "Ge64": [-2.65, 2.73, 0.0], "Ge62": [-2.64, -2.77, -0.15], "Ge76": [2.76, -0.04, 2.69], "Ge48": [-2.67, -0.08, -2.78], "Ge60": [2.75, 2.7, -0.22], "Ge58": [2.75, -2.72, -0.07], "Ge43": [0.11, 2.69, -2.86], "Ge41": [-0.01, -2.77, -2.83], "Ge80": [-2.8, -0.02, 2.83], "Ge73": [-0.05, -2.86, 2.79], "Ge44": [2.78, 0.05, -2.88], "Ge75": [0.08, 2.88, 2.85], "Ge72": [-4.15, -1.37, 1.22]}}, "change of HSE06's formation energy in a cell of twice the area, eV": 0.28}, {"charge": "−3", "formation_energy_eV": {"HSE06": 3.97, "HISS": 5.3, "r²SCAN": 3.23}, "in_HSE06": {"net_spin_moment_mu_B": 1, "atoms": [{"atom": "Ge68", "bonds_angstrom": {"Ge76": 2.493, "Ge73": 2.506, "Ge58": 2.56}, "bond_angles_degrees": [97.8, 102.5, 103.2], "iao_charge": -0.05, "iao_charge_in_the_clean_stack": 0.0}, {"atom": "Ge51", "bonds_angstrom": {"Ge41": 2.51, "Ge62": 2.535, "Ge48": 2.542}, "bond_angles_degrees": [95.4, 95.4, 97.2], "iao_charge": -0.12, "iao_charge_in_the_clean_stack": 0.0}, {"atom": "Ge52", "bonds_angstrom": {"Ge43": 2.513, "Ge44": 2.519, "Ge60": 2.528}, "bond_angles_degrees": [95.7, 96.0, 97.0], "iao_charge": -0.12, "iao_charge_in_the_clean_stack": 0.0}, {"atom": "Ge67", "bonds_angstrom": {"Ge80": 2.512, "Ge75": 2.512, "Ge64": 2.558}, "bond_angles_degrees": [101.2, 101.3, 106.4], "iao_charge": -0.09, "iao_charge_in_the_clean_stack": 0.01}], "distances_across_the_defect_angstrom": {"Ge51–Ge52": 3.03, "Ge68–Ge51": 3.18, "Ge68–Ge52": 3.36, "Ge68–Ge67": 3.37, "Ge51–Ge67": 3.45, "Ge52–Ge67": 3.45}, "largest_move_of_a_host_atom_angstrom": {"within 5 Å": 0.56, "beyond": 0.11}, "hirshfeld_spins": {"Ge68": 0.18, "Ge67": 0.14, "Ge58": 0.07, "Ge64": 0.06}, "hyperfine_couplings_MHz": [{"atom": "Ge68", "isotope": "Ge-73", "isotropic": -177.1, "principal_values": [-193.7, -169.6, -168.1]}, {"atom": "Ge67", "isotope": "Ge-73", "isotropic": -112.4, "principal_values": [-125.6, -106.4, -105.4]}, {"atom": "Ge58", "isotope": "Ge-73", "isotropic": -18.7, "principal_values": [-27.1, -14.9, -14.2]}, {"atom": "Ge64", "isotope": "Ge-73", "isotropic": -9.0, "principal_values": [-16.0, -5.8, -5.3]}], "localised_orbitals": [{"eV": 0.14, "spin": "down", "filling": 1.0, "share_on_the_near_atoms": 0.55, "largest_shares": {"Ge52": 0.13, "Ge51": 0.08, "Ge68": 0.05, "Ge43": 0.04}}, {"eV": 0.31, "spin": "up", "filling": 1.0, "share_on_the_near_atoms": 0.52, "largest_shares": {"Ge51": 0.11, "Ge52": 0.08, "Ge60": 0.05, "Ge62": 0.05}}, {"eV": 0.38, "spin": "down", "filling": 1.0, "share_on_the_near_atoms": 0.55, "largest_shares": {"Ge51": 0.1, "Ge67": 0.07, "Ge52": 0.07, "Ge68": 0.04}}, {"eV": 0.66, "spin": "up", "filling": 1.0, "largest_shares": {"Ge68": 0.12, "Ge67": 0.1, "Ge58": 0.05, "Ge61": 0.04}}, {"eV": 1.13, "spin": "down", "filling": 0.0, "share_on_the_near_atoms": 0.56, "largest_shares": {"Ge68": 0.15, "Ge67": 0.12, "Ge58": 0.07, "Ge64": 0.05}}], "included_correction_for_periodic_images_eV": 0.46, "near_atoms_angstrom": {"Ge51": [-0.99, -1.12, -1.17], "Ge52": [1.13, 1.05, -1.24], "Ge68": [1.12, -1.27, 1.2], "Ge67": [-1.14, 1.22, 1.36], "Ge62": [-2.63, -2.76, -0.14], "Ge76": [2.74, -0.09, 2.68], "Ge48": [-2.68, -0.07, -2.76], "Ge60": [2.75, 2.69, -0.2], "Ge64": [-2.69, 2.77, 0.03], "Ge43": [0.09, 2.69, -2.84], "Ge41": [0.0, -2.76, -2.79], "Ge58": [2.8, -2.76, -0.03], "Ge80": [-2.78, 0.01, 2.82], "Ge73": [-0.01, -2.85, 2.78], "Ge44": [2.78, 0.04, -2.86], "Ge75": [0.05, 2.87, 2.84], "Ge72": [-4.15, -1.36, 1.23]}}, "change of HSE06's formation energy in a cell of twice the area, eV": 0.09}, {"charge": "−4", "formation_energy_eV": {"HSE06": 5.0, "HISS": 6.6, "r²SCAN": 4.08}, "in_HSE06": {"net_spin_moment_mu_B": 0, "atoms": [{"atom": "Ge68", "bonds_angstrom": {"Ge76": 2.513, "Ge58": 2.517, "Ge73": 2.522}, "bond_angles_degrees": [96.2, 98.3, 102.0], "iao_charge": -0.12, "iao_charge_in_the_clean_stack": 0.0}, {"atom": "Ge51", "bonds_angstrom": {"Ge41": 2.529, "Ge62": 2.55, "Ge48": 2.555}, "bond_angles_degrees": [93.7, 94.3, 96.3], "iao_charge": -0.08, "iao_charge_in_the_clean_stack": 0.0}, {"atom": "Ge52", "bonds_angstrom": {"Ge43": 2.517, "Ge44": 2.523, "Ge60": 2.532}, "bond_angles_degrees": [95.7, 95.8, 97.3], "iao_charge": -0.1, "iao_charge_in_the_clean_stack": 0.0}, {"atom": "Ge67", "bonds_angstrom": {"Ge64": 2.52, "Ge80": 2.527, "Ge75": 2.536}, "bond_angles_degrees": [100.0, 100.4, 102.7], "iao_charge": -0.14, "iao_charge_in_the_clean_stack": 0.01}], "distances_across_the_defect_angstrom": {"Ge51–Ge52": 2.97, "Ge68–Ge51": 3.06, "Ge68–Ge52": 3.29, "Ge51–Ge67": 3.29, "Ge52–Ge67": 3.36, "Ge68–Ge67": 3.39}, "largest_move_of_a_host_atom_angstrom": {"within 5 Å": 0.63, "beyond": 0.14}, "localised_orbitals": [{"eV": 0.31, "spin": "both", "filling": 1.0, "share_on_the_near_atoms": 0.54, "largest_shares": {"Ge52": 0.13, "Ge51": 0.07, "Ge68": 0.04, "Ge43": 0.04}}, {"eV": 0.56, "spin": "both", "filling": 1.0, "share_on_the_near_atoms": 0.54, "largest_shares": {"Ge51": 0.1, "Ge67": 0.07, "Ge52": 0.06, "Ge62": 0.04}}, {"eV": 0.93, "spin": "both", "filling": 1.0, "share_on_the_near_atoms": 0.52, "largest_shares": {"Ge68": 0.13, "Ge67": 0.1, "Ge58": 0.06, "Ge64": 0.05}}], "included_correction_for_periodic_images_eV": 0.83, "near_atoms_angstrom": {"Ge51": [-0.98, -1.06, -1.12], "Ge52": [1.12, 1.05, -1.22], "Ge68": [1.13, -1.29, 1.09], "Ge67": [-1.15, 1.22, 1.25], "Ge62": [-2.61, -2.74, -0.13], "Ge76": [2.71, -0.13, 2.66], "Ge48": [-2.68, -0.07, -2.74], "Ge60": [2.75, 2.69, -0.19], "Ge41": [0.01, -2.73, -2.74], "Ge64": [-2.71, 2.8, 0.07], "Ge43": [0.08, 2.69, -2.82], "Ge80": [-2.76, 0.04, 2.79], "Ge73": [0.04, -2.84, 2.75], "Ge44": [2.78, 0.04, -2.84], "Ge58": [2.85, -2.79, 0.03], "Ge75": [0.02, 2.84, 2.81], "Ge72": [-4.15, -1.36, 1.25]}}, "change of HSE06's formation energy in a cell of twice the area, eV": -0.23, "higher_forms_without_the_electronic_search": {"r²SCAN": [{"eV_higher": 0.73, "net_spin_moment_mu_B": 0}, {"eV_higher": 0.94, "net_spin_moment_mu_B": 0}]}}], "charges_tried_and_not_held": {"r²SCAN": {"+4": "a hole lay in the stack's own filled states, wholly or in part", "+3": "a hole lay in the stack's own filled states, wholly or in part"}}, "agreement_of_the_functionals": {"formation_energies_of_one_sign": "7 of 7"}, "run_times": ["r²SCAN relaxation in our DFT code (215 atoms): 202 s on 16 vCPUs (AMD EPYC).", "search of the defect's forms with the learned potential PET-MAD, 2 runs (214 atoms): 144 to 244 s each on 16 vCPUs (AMD EPYC, Intel Xeon).", "r²SCAN single point with a search for lower states in our DFT code (215 atoms): 225 s on 32 vCPUs (AMD EPYC).", "r²SCAN rough single points on the proposed forms in our DFT code, 5 runs (214 atoms): 72 to 363 s each on 16 vCPUs (AMD EPYC 9755, Intel Xeon, Intel Xeon Platinum 8488C).", "r²SCAN relaxation in our DFT code, 43 runs (214 to 215 atoms): 14 to 47 s each on one H100.", "relaxations with a learned potential, and not DFT, 14 runs (214 atoms): 5 to 13 s each on one shared H100.", "r²SCAN single point with a search for lower states in our DFT code, 9 runs (214 atoms): 17 to 29 s each on one H100.", "HSE06 relaxation in our DFT code (215 atoms): 27 s on one H200.", "HSE06 single point with a search for lower states in our DFT code (215 atoms): 64 s on one H200.", "HSE06 relaxation in our DFT code, 18 runs (214 to 430 atoms): 22 to 220 s each on one H100.", "HSE06 single point with a search for lower states in our DFT code, 19 runs (214 atoms): 56 to 88 s each on one H100.", "HISS single point with a search for lower states in our DFT code, 7 runs (214 atoms): 78 to 241 s each on one H100.", "HISS single point with a search for lower states in our DFT code (215 atoms): 97 s on one H200.", "TASK single point with a search for lower states in our DFT code, 7 runs (214 atoms): 19 to 31 s each on one H100.", "TASK single point with a search for lower states in our DFT code (215 atoms): 187 s on 32 vCPUs (AMD EPYC)."]}